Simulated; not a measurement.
{"formula": "Hf4Ir7Ga6", "space_group": "Im-3m", "property": "plasma frequency and Fermi velocity", "method": {"name": "r²SCAN", "program": "The DFT code and BoltzTraP2 26.3.1", "known_error": "In our tests on 28 metals, its plasma frequencies missed the measured ones by 13% in the median and were mostly too high, most of all in the magnets Fe and FeSn, at 1.7 and 2.6 times the measured."}, "notes": ["BoltzTraP2 interpolated the bands from 47 irreducible k-points. The sums over the Fermi surface are at 300 K, without spin–orbit coupling. The plasma frequency is Drude's, unscreened. All electrons are taken to have one mean free path λ, which isn't calculated. Correlations that make electrons heavier are left out."], "structure": {"cell": {"a": 8.147}, "sites": [["Hf", "8c", 0.25, 0.25, 0.25], ["Ir", "2a", 0, 0, 0], ["Ir", "12d", 0.25, 0, 0.5], ["Ga", "12e", 0.3068, 0, 0]], "relaxed_in": "r²SCAN", "starting_structure": "a calculated one from the Alexandria database"}, "values": {"plasma_frequency_eV": 2.02, "rms_fermi_velocity_1e5_m_per_s": 1.81, "resistivity_times_mean_free_path_1e-16_ohm_m2": 23.5}, "ground_state": {"method": "r²SCAN", "program": "dft", "energy_above_hull_meV_per_atom": 48, "magnetic_order": "none"}, "notes_on_the_results": {"notes": ["On their own k-mesh, these sums have 0.76 states per eV and atom at the Fermi level."]}, "run_times": {"this_property": ["r²SCAN single point with band energies (17 atoms, 6×6×6 k-mesh, bands at 20 k-points): 59 s on 4 vCPUs (Intel Xeon).", "r²SCAN single point with band energies, 2 runs (17 atoms, 6×6×6 k-mesh): 18 s (bands at 47 k-points) and 67 s (bands at 320 k-points) on 16 vCPUs (Intel Xeon).", "BoltzTraP2, band interpolation and Boltzmann transport, 2 runs (17 atoms, 6 bands): 4 s (47 irreducible k-points) and 5 s (20 irreducible k-points) on 4 vCPUs (Intel Xeon).", "Together these used 27 vCPU-minutes."]}}